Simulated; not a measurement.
{"material": "NiAl(110) on Si₃N₄(10−10) (β-silicon nitride structure)", "family": "metal films on ceramics with which they would react", "design": {"metal": "NiAl(110)", "substrate": "Si3N4(10-10)"}, "interface": "NiAl(110) on Si₃N₄(10−10) (β-silicon nitride structure)", "metal_structure": "caesium chloride", "model": "A clean film on a clean face, at 0 K. It is strained to a common cell with at least six of its atoms to a layer, and never to a smaller one or a multiple of that, even where the two lattices match, so it usually meets the face at many different sites. The work of adhesion is the work to part them, or twice the metal's surface energy if that is less. The contact angle follows from it by the Young–Dupré equation.", "method": "r²SCAN+rVV10 with PAW at 450 eV, in the DFT code. The learned potential PET-MAD searched for the face's reconstruction and the film's placing, and DFT relaxed the lowest that it found, with the ceramic's lower half held and the film's outer layers rigid. There is no dipole correction. Each material's crystal and surface energy, and an insulator's band edges, were calculated once beforehand, and aren't among this design's timed runs.", "check_against_measurements": {"summary": "This method failed its check. On 45 pairs that would react, changes in the work of adhesion were 1.3 J/m² from those of liquid drops, mostly read at second hand, where 0.45 was allowed and predicting none gives 0.94. Under half of the large changes had the right sign. The drops' works were divided by 0.78, for temperature. A real drop lies on the products of its reaction, while this film lies on the unreacted crystal. The angle was not scored, and the height and any barrier are unchecked.", "properties": {}}, "warnings": ["The film is perfectly ordered, and none of its elements is let gather at a face. Its contact angle is only formal."], "caution": "Some of these results are doubtful; see the notes after them.", "work_of_adhesion_J_per_m2": 1.82, "work_to_part_J_per_m2": 1.82, "work_to_part_before_sides_relax_J_per_m2": 3.03, "work_to_part_by_PET_MAD_J_per_m2": 1.37, "given_back_as_sides_relax_J_per_m2": {"film": 0.5, "ceramic": 0.72}, "contact_angle_degrees": 95, "metal_surface_energy_J_per_m2": 2.0, "ceramic_surface_energy_mean_of_both_faces_J_per_m2": 2.86, "first_layer_above_highest_ceramic_atom_angstrom": 1.96, "first_layer_to_nearest_ceramic_atom": {"Al–Si": {"least_angstrom": 2.7, "mean_angstrom": 3.08, "film_atoms": 6, "film_atoms_near_the_least": 4, "near_means_within_angstrom": 0.35}, "Al–N": {"least_angstrom": 1.91, "mean_angstrom": 2.65, "film_atoms": 6, "film_atoms_near_the_least": 2, "near_means_within_angstrom": 0.35}, "Ni–Si": {"least_angstrom": 2.31, "mean_angstrom": 2.93, "film_atoms": 6, "film_atoms_near_the_least": 3, "near_means_within_angstrom": 0.35}, "Ni–N": {"least_angstrom": 2.06, "mean_angstrom": 2.9, "film_atoms": 6, "film_atoms_near_the_least": 1, "near_means_within_angstrom": 0.35}}, "in_the_top_angstrom_of_a_cell_of_the_bare_face": "3 N and 3 Si", "area_angstrom2": 66.2, "film_principal_strains": [0.0164, -0.0602], "angle_as_laid_between_film_shortest_in_plane_bond_and_face_shortest_repeat_degrees": 14.7, "k_mesh": [4, 3, 1], "electron_barrier_with_HSE06_edges_eV": 3.23, "ceramic_HSE06_gap_on_its_mesh_eV": 5.77, "barrier_range_over_the_middle_atoms_eV": 0.83, "barrier_definition": "The bulk's HSE06 conduction edge, lined up on the electrostatic potential at the slab's middle atoms, less the slab's r²SCAN+rVV10 Fermi level. The range is the span of those atoms' line-ups. That span is between single sites of a thin, relaxed slab, and isn't the mean's error. In 173 test designs the innermost atoms alone moved the mean by at most about 0.25 eV.", "bulk_HSE06_and_r2SCAN_edges_seconds_on_16_CPUs": 40, "crystals": ["NiAl is indexed in Pm-3m, with a = 2.857 Å, as DFT relaxed it. It started from the Crystallography Open Database's entry 9008802, which PET-MAD relaxed first."], "structure_relaxed_by_PET_MAD": {"cell_angstrom": [[-7.595, 2.904, 0.0], [0.0, -8.712, 0.0], [0.0, 0.0, 30.9]], "elements": ["Si", "Si", "Si", "N", "N", "N", "N", "N", "N", "N", "N", "N", "Si", "Si", "Si", "Si", "Si", "Si", "N", "N", "N", "N", "N", "N", "Si", "Si", "Si", "Si", "Si", "Si", "N", "N", "N", "N", "N", "N", "N", "N", "N", "Si", "Si", "Si", "Si", "Si", "Si", "N", "N", "N", "N", "N", "N", "N", "N", "N", "Si", "Si", "Si", "Si", "Si", "Si", "N", "N", "N", "N", "N", "N", "Si", "Si", "Si", "Si", "Si", "Si", "N", "N", "N", "N", "N", "N", "N", "N", "N", "Si", "Si", "Si", "Al", "Al", "Al", "Al", "Al", "Al", "Ni", "Ni", "Ni", "Ni", "Ni", "Ni", "Al", "Al", "Al", "Al", "Al", "Al", "Ni", "Ni", "Ni", "Ni", "Ni", "Ni", "Al", "Al", "Al", "Al", "Al", "Al", "Ni", "Ni", "Ni", "Ni", "Ni", "Ni", "Al", "Al", "Al", "Al", "Al", "Al", "Ni", "Ni", "Ni", "Ni", "Ni", "Ni"], "positions_angstrom": [[-6.897, -5.082, 6.013], [-6.897, -2.178, 6.013], [-6.897, 0.726, 6.013], [-3.353, -3.631, 5.623], [-3.353, -0.727, 5.623], [-3.353, -6.535, 5.623], [-6.223, -3.63, 5.5], [-6.223, -0.726, 5.5], [-6.223, 2.178, 5.5], [-0.947, -5.082, 6.26], [-0.947, -2.178, 6.26], [-0.947, -7.986, 6.26], [-1.952, -3.63, 6.452], [-1.952, -0.726, 6.452], [-1.952, -6.534, 6.452], [-4.714, -3.63, 6.474], [-4.714, -0.726, 6.474], [-4.714, -6.534, 6.474], [-5.263, -5.082, 7.446], [-5.263, -2.178, 7.446], [-5.263, 0.726, 7.446], [-2.349, -3.63, 8.165], [-2.349, -0.726, 8.165], [-2.349, -6.534, 8.165], [-2.426, -5.082, 9.063], [-2.426, -2.178, 9.063], [-2.426, 0.726, 9.063], [-5.419, -5.082, 9.233], [-5.419, -2.178, 9.233], [-5.419, 0.726, 9.233], [-6.279, -3.63, 9.655], [-6.279, -0.726, 9.655], [-6.279, 2.178, 9.655], [-1.037, -5.082, 10.09], [-1.037, -2.178, 10.09], [-1.037, -7.986, 10.09], [-3.875, -5.082, 10.01], [-3.875, -2.178, 10.01], [-3.875, 0.726, 10.01], [-0.212, -3.63, 10.495], [-0.212, -0.726, 10.495], [-0.212, -6.534, 10.495], [-3.64, -5.088, 11.726], [-3.644, -2.171, 11.73], [-3.654, 0.72, 11.729], [-7.587, -0.722, 12.197], [-7.587, 2.187, 12.207], [-7.564, -3.639, 12.234], [-2.826, -3.628, 12.192], [-2.817, -0.72, 12.196], [-2.816, -6.546, 12.18], [-5.173, -5.09, 12.538], [-5.181, -2.173, 12.54], [-5.192, 0.725, 12.528], [-6.005, -3.636, 12.961], [-6.051, -0.72, 12.957], [-6.046, 2.175, 12.966], [-1.405, -3.616, 13.185], [-1.402, -0.723, 13.21], [-1.413, -6.561, 13.187], [-1.441, -5.096, 14.084], [-1.463, -2.171, 14.137], [-1.426, -7.989, 14.172], [-6.084, -3.641, 14.786], [-6.384, -0.705, 14.659], [-6.339, 2.164, 14.675], [-6.54, -5.172, 15.713], [-6.589, -2.09, 15.673], [-6.402, 0.722, 15.644], [-1.852, -5.09, 15.746], [-1.733, -2.154, 15.855], [-1.771, -7.978, 15.898], [-2.768, -3.613, 16.023], [-2.652, -0.734, 16.273], [-2.711, -6.532, 16.129], [-5.041, -5.119, 16.623], [-5.096, -2.157, 16.556], [-4.998, 0.7, 16.719], [-0.398, -5.019, 16.607], [-0.202, -2.107, 16.63], [-0.278, -7.936, 16.727], [-4.469, -3.632, 16.016], [-4.167, -0.817, 17.138], [-4.115, -6.52, 17.147], [-4.849, -8.008, 19.284], [-6.049, -11.868, 19.286], [-7.439, -7.207, 18.366], [-8.423, -10.925, 18.489], [-9.812, -6.08, 19.257], [-3.418, -12.826, 19.277], [-2.921, -6.495, 19.163], [-4.122, -10.361, 19.31], [-5.398, -5.603, 19.17], [-6.736, -9.475, 19.463], [-7.88, -4.762, 18.829], [-9.142, -8.515, 19.426], [-4.135, -6.058, 21.278], [-5.387, -9.932, 21.358], [-6.681, -5.103, 21.183], [-7.934, -8.971, 21.385], [-9.152, -4.13, 21.155], [-2.86, -10.902, 21.346], [-3.482, -8.457, 21.332], [-4.763, -12.352, 21.308], [-6.043, -7.504, 21.339], [-7.298, -11.385, 21.365], [-8.548, -6.55, 21.328], [-9.808, -10.464, 21.336], [-4.759, -8.001, 23.38], [-6.025, -11.873, 23.38], [-7.291, -7.033, 23.38], [-8.557, -10.905, 23.38], [-9.822, -6.065, 23.38], [-3.493, -12.841, 23.38], [-2.86, -6.549, 23.38], [-4.126, -10.421, 23.38], [-5.392, -5.581, 23.38], [-6.658, -9.453, 23.38], [-7.924, -4.613, 23.38], [-9.19, -8.485, 23.38], [-4.126, -6.065, 25.4], [-5.392, -9.937, 25.4], [-6.658, -5.097, 25.4], [-7.924, -8.969, 25.4], [-9.19, -4.129, 25.4], [-2.86, -10.905, 25.4], [-3.493, -8.485, 25.4], [-4.759, -12.357, 25.4], [-6.025, -7.517, 25.4], [-7.291, -11.389, 25.4], [-8.557, -6.549, 25.4], [-9.822, -10.421, 25.4]]}, "structure_relaxed_by_DFT": {"cell_angstrom": [[-7.595, 2.904, 0.0], [0.0, -8.712, 0.0], [0.0, 0.0, 30.9]], "elements": ["Si", "Si", "Si", "N", "N", "N", "N", "N", "N", "N", "N", "N", "Si", "Si", "Si", "Si", "Si", "Si", "N", "N", "N", "N", "N", "N", "Si", "Si", "Si", "Si", "Si", "Si", "N", "N", "N", "N", "N", "N", "N", "N", "N", "Si", "Si", "Si", "Si", "Si", "Si", "N", "N", "N", "N", "N", "N", "N", "N", "N", "Si", "Si", "Si", "Si", "Si", "Si", "N", "N", "N", "N", "N", "N", "Si", "Si", "Si", "Si", "Si", "Si", "N", "N", "N", "N", "N", "N", "N", "N", "N", "Si", "Si", "Si", "Al", "Al", "Al", "Al", "Al", "Al", "Ni", "Ni", "Ni", "Ni", "Ni", "Ni", "Al", "Al", "Al", "Al", "Al", "Al", "Ni", "Ni", "Ni", "Ni", "Ni", "Ni", "Al", "Al", "Al", "Al", "Al", "Al", "Ni", "Ni", "Ni", "Ni", "Ni", "Ni", "Al", "Al", "Al", "Al", "Al", "Al", "Ni", "Ni", "Ni", "Ni", "Ni", "Ni"], "positions_angstrom": [[-6.897, -5.082, 6.013], [-6.897, -2.178, 6.013], [-6.897, 0.726, 6.013], [-3.353, -3.631, 5.623], [-3.353, -0.727, 5.623], [-3.353, -6.535, 5.623], [-6.223, -3.63, 5.5], [-6.223, -0.726, 5.5], [-6.223, 2.178, 5.5], [-0.947, -5.082, 6.26], [-0.947, -2.178, 6.26], [-0.947, -7.986, 6.26], [-1.952, -3.63, 6.452], [-1.952, -0.726, 6.452], [-1.952, -6.534, 6.452], [-4.714, -3.63, 6.474], [-4.714, -0.726, 6.474], [-4.714, -6.534, 6.474], [-5.263, -5.082, 7.446], [-5.263, -2.178, 7.446], [-5.263, 0.726, 7.446], [-2.349, -3.63, 8.165], [-2.349, -0.726, 8.165], [-2.349, -6.534, 8.165], [-2.426, -5.082, 9.063], [-2.426, -2.178, 9.063], [-2.426, 0.726, 9.063], [-5.419, -5.082, 9.233], [-5.419, -2.178, 9.233], [-5.419, 0.726, 9.233], [-6.279, -3.63, 9.655], [-6.279, -0.726, 9.655], [-6.279, 2.178, 9.655], [-1.037, -5.082, 10.09], [-1.037, -2.178, 10.09], [-1.037, -7.986, 10.09], [-3.875, -5.082, 10.01], [-3.875, -2.178, 10.01], [-3.875, 0.726, 10.01], [-0.212, -3.63, 10.495], [-0.212, -0.726, 10.495], [-0.212, -6.534, 10.495], [-3.638, -5.085, 11.728], [-3.64, -2.172, 11.731], [-3.649, 0.721, 11.73], [-7.584, -0.723, 12.193], [-7.583, 2.184, 12.2], [-7.566, -3.639, 12.227], [-2.818, -3.627, 12.186], [-2.81, -0.722, 12.187], [-2.812, -6.543, 12.175], [-5.177, -5.085, 12.52], [-5.185, -2.174, 12.521], [-5.192, 0.724, 12.509], [-6.009, -3.633, 12.96], [-6.047, -0.721, 12.954], [-6.041, 2.174, 12.958], [-1.399, -3.615, 13.187], [-1.397, -0.721, 13.208], [-1.412, -6.555, 13.189], [-1.432, -5.09, 14.084], [-1.46, -2.169, 14.133], [-1.422, -7.988, 14.158], [-6.11, -3.635, 14.762], [-6.385, -0.71, 14.646], [-6.331, 2.163, 14.654], [-6.522, -5.165, 15.689], [-6.581, -2.096, 15.668], [-6.387, 0.722, 15.63], [-1.832, -5.092, 15.755], [-1.713, -2.15, 15.857], [-1.761, -7.975, 15.889], [-2.739, -3.609, 16.026], [-2.636, -0.733, 16.263], [-2.709, -6.532, 16.092], [-5.009, -5.128, 16.562], [-5.071, -2.146, 16.522], [-4.975, 0.702, 16.684], [-0.38, -5.02, 16.62], [-0.179, -2.11, 16.616], [-0.259, -7.936, 16.696], [-4.434, -3.626, 16.034], [-4.149, -0.807, 17.15], [-4.093, -6.523, 17.146], [-4.856, -8.037, 19.287], [-6.066, -11.904, 19.305], [-7.43, -7.29, 18.387], [-8.435, -10.944, 18.513], [-9.821, -6.096, 19.238], [-3.434, -12.848, 19.274], [-2.951, -6.523, 19.154], [-4.135, -10.382, 19.305], [-5.408, -5.64, 19.192], [-6.74, -9.506, 19.472], [-7.866, -4.829, 18.744], [-9.167, -8.533, 19.441], [-4.128, -6.06, 21.27], [-5.374, -9.927, 21.35], [-6.681, -5.094, 21.168], [-7.936, -8.965, 21.374], [-9.129, -4.12, 21.076], [-2.862, -10.893, 21.341], [-3.469, -8.44, 21.319], [-4.758, -12.36, 21.306], [-6.046, -7.494, 21.331], [-7.291, -11.365, 21.393], [-8.538, -6.541, 21.308], [-9.804, -10.469, 21.324], [-4.758, -7.999, 23.364], [-6.024, -11.871, 23.364], [-7.29, -7.031, 23.364], [-8.556, -10.903, 23.364], [-9.821, -6.063, 23.364], [-3.492, -12.839, 23.364], [-2.859, -6.547, 23.364], [-4.125, -10.419, 23.364], [-5.391, -5.579, 23.364], [-6.657, -9.451, 23.364], [-7.923, -4.611, 23.364], [-9.188, -8.483, 23.364], [-4.125, -6.063, 25.384], [-5.391, -9.935, 25.384], [-6.657, -5.095, 25.384], [-7.923, -8.967, 25.384], [-9.188, -4.127, 25.384], [-2.859, -10.903, 25.384], [-3.492, -8.483, 25.384], [-4.758, -12.355, 25.384], [-6.024, -7.515, 25.384], [-7.29, -11.387, 25.384], [-8.556, -6.547, 25.384], [-9.821, -10.419, 25.384]]}, "notes_on_the_results": {"warnings": ["The first layer has been pulled out of shape. For 1 of its 6 Al, the nearest atom of the film's other layers is 3.21 Å away, against 2.43 Å as it was laid. Parting the film just behind that layer wasn't calculated.", "The ceramic's top, from which the height is taken, is at its highest Si, and 0.43 Å above the bare face's. Of the atoms in its outer 1 Å, 3 of 9 Si have risen by 0.12 to 0.94 Å, 3 of 9 N have risen by 0.10 to 0.30 Å, 2 of 9 Si have sunk by 0.12 to 0.18 Å and 2 of 9 N have sunk by 0.16 to 0.20 Å. The rest have kept their heights within 0.1 Å.", "By PET-MAD's energies of known phases, these two would react, by 0.14 eV an atom. This is their contact before any new phase has grown."]}, "run_times": ["search of a film's placings with PET-MAD (132 atoms): 111 s on 16 vCPUs (Intel Xeon).", "r²SCAN+rVV10 relaxation of a slab, 5 runs (48 to 132 atoms): 60 to 636 s each on 16 vCPUs (AMD EPYC, Intel Xeon).", "r²SCAN+rVV10 levels of a slab (132 atoms): 61 s on 16 vCPUs (AMD EPYC)."]}